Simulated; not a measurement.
{"step": "Ti(HN(CH3)2)(N(CH3)2)(NH)* → Ti(N(CH3)2)(NH)* + HN(CH3)2*", "face": "TiN(100)", "about": "Part of a network of reactions for the thermal atomic layer deposition of TiN on itself. The slab was cut from the crystal at rev-vdW-DF2's lattice (a = 4.230 Å), and is 6.4 Å thick, with its lowest 50% of atoms held and N and Ti outermost. In rev-vdW-DF2 it had the lowest surface energy of 6 endings with the film's own formula, of 6 low-index faces that aren't polar, each in its smallest cell. In rev-vdW-DF2's tests of this slab with Cl, CO and an adatom, a finer k-mesh than the energies' moved an energy of adsorption by up to 0.03 eV (1.4%), a wider cell (where the site was the same) by 0.010 eV (0.5%), and more held layers by 0.12 eV (6.2%), where the percentages are of those energies' mean size. Its low work function can bring the program's warning of density in the vacuum, but 7.5 Å more vacuum moved the energies of NH₃, NH₂ and Br by under 0.001 eV (0.1% of their binding). Vibrations are taken on a rigid slab, so by the reduced mass the stretch of a bond to one of its N, other than H's, can be a quarter or more too low.", "method": "Plane-wave PAW DFT in our DFT code. rev-vdW-DF2 made the structures and vibrations, from starts that learned potentials proposed, and r²SCAN+rVV10, optB88-vdW and RPBE are single points on those structures. optB88-vdW is close kin to rev-vdW-DF2, so their agreement shows little, and RPBE has no dispersion, so it binds large fragments too weakly. A star marks what is adsorbed. Each fragment is alone in its cell on a clean face, where a film that grows is crowded and rough. Energies are electronic, with no zero-point energy unless they say so. The slab is Ti48N48, with its lowest 48 atoms held, in a cell of 1.07 nm² by 25 Å, with a dipole correction. Its k-mesh is 2×2 shifted for structures and 3×3 for energies, which are extrapolated from a Gaussian smearing of 0.2 eV. Each energy had a search for lower electronic states. rev-vdW-DF2's also tested for a magnet, and the other methods have spin only where it found one. Wavenumbers are with the slab held still, so by the reduced mass the stretch of a bond to one of its atoms is too low, by up to about half where that atom is much the lighter. Reactants and products are each at their lowest found, and apart, from runs that aren't among those timed here. Atoms count as bonded within 1.22 times the sum of their covalent radii plus 0.1 Å, and hollows of different stacking aren't told apart.", "search": "The learned potential PET-MAD began 18 scans and 40 guesses with the bonds half made, and refined the lowest, which it also tried at 24 other places. Another learned potential climbed from 32 copies of the lowest tops. DFT tried 3 of the lowest paths, and a lower one may exist. Moves between sites and conformers are taken to be faster than the step. One calculator jumped between all these structures, which is the likely cause of any warning on its trajectory's energy.", "known_errors": ["Against 15 barriers of small molecules on Ru, Rh, Ir and NiAl, derived from measurements (three are those of functionals that match molecular beams, one of them RPBE), the mean absolute error was 0.41 eV (46% of the mean size) in rev-vdW-DF2, 0.50 (55%) in r²SCAN+rVV10, 0.35 (39%) in optB88-vdW and 0.16 (18%) in RPBE. On average rev-vdW-DF2 put the 7 from the gas 0.56 eV (77%) too low, the 5 splittings on the surface 0.29 eV (31%) too low and the 3 recombinations 0.28 eV (22%) too high. In rev-vdW-DF2, 29 differences between them of over 0.2 eV (0.87 on average) were 58% off, and 86% had the right sign. So rev-vdW-DF2 missed our pass mark (0.2 eV and 25%, with differences under 50% off and 85% right in sign). RPBE met it. Trends between faces are barely tested. No measured case had a halogen, a precursor or a large ligand, or was on Mo or a silicide.", "In all 26 whole reactions that were checked against tabulated enthalpies (of metal halides, carbonyls and RuO₄), all four methods put the way from the gaseous precursor to the film too far uphill, by a mean 1.6 to 1.9 eV a molecule (47% to 57% of the mean size). Their spread doesn't show this error, and how it's shared among the steps is unknown.", "A random 162 steps were searched again on PET-MAD alone, about three times as hard and from another seed. In rev-vdW-DF2 its top was over 0.1 eV lower (about 14% of a typical barrier) in 24, and that much higher in 11. Only 10 of the lower ones were converged saddles that lead to the products, and those were at most 0.5 eV lower.", "As a test of the program alone, VASP made r²SCAN+rVV10 single points on the same structures for 1099 steps of smaller fragments without spin. Its barriers differed from our DFT code's by a mean 0.004 eV (0.6% of their mean size), and by at most 0.03."], "outcome": "The top is a saddle that was converged on DFT's forces, with a negative curvature along its mode. DFT relaxations from its two sides gave the structures before and after it. Those could stop at 0.05 eV/Å, so either may be a shelf and no true minimum.", "top_above_the_reactants_eV": {"rev-vdW-DF2": 0.68, "r²SCAN+rVV10": 0.47, "optB88-vdW": 0.61, "RPBE": 0.71, "range": "0.24 eV, 39% of their mean size (0.21 eV without RPBE)"}, "reaction_energy_eV": {"rev-vdW-DF2": 0.15, "r²SCAN+rVV10": 0.0, "optB88-vdW": 0.1, "RPBE": 0.18, "range": "0.18 eV, 167% of their mean size (0.15 eV without RPBE)", "signs": "too near zero to tell"}, "rates": {"about": "By transition-state theory, at kT/h over the highest in free energy of the top and the two sides, with no tunnelling, diffusion or count of equivalent paths. Where two fragments meet, a constant is per site, and is to be multiplied by both coverages. The adsorbate's atoms vibrate harmonically on a rigid slab, with imaginary modes and those under 50 cm⁻¹ raised to that, which understates the entropy of what is loosely bound.", "°C": [200, 300, 400], "forward": {"rev-vdW-DF2_zero_point_change_to_the_top_eV": 0.0, "rev-vdW-DF2_prefactor_over_the_top_at_300_°C_per_s": "1.5e+12", "log10_rate_constant_per_s": {"rev-vdW-DF2": [4.9, 6.2, 7.1], "r²SCAN+rVV10": [7.1, 8.0, 8.6], "optB88-vdW": [5.6, 6.8, 7.6], "RPBE": [4.6, 5.9, 6.8], "range": [2.5, 2.1, 1.8], "range_without_RPBE": [2.2, 1.8, 1.5]}}, "backward": {"rev-vdW-DF2_zero_point_change_to_the_top_eV": -0.02, "rev-vdW-DF2_prefactor_over_the_top_at_300_°C_per_s": "2.2e+12", "log10_rate_constant_per_s": {"rev-vdW-DF2": [6.9, 7.9, 8.6], "r²SCAN+rVV10": [7.5, 8.4, 9.0], "optB88-vdW": [7.1, 8.1, 8.7], "RPBE": [7.0, 7.9, 8.6], "range": [0.6, 0.5, 0.4], "range_without_RPBE": [0.6, 0.5, 0.4]}}}, "in_rev-vdW-DF2": {"apart": {"Ti(HN(CH3)2)(N(CH3)2)(NH)*": "Ti to 1 N and 4 Ti; N to 1 Ti (×2)", "Ti(N(CH3)2)(NH)*": "Ti to 1 N and 4 Ti; N to 1 Ti (×2)", "HN(CH3)2*": "N to 1 Ti"}, "along_the_path": {"before": {"eV_against_the_top_on_the_structures_mesh": -0.46, "parting_Ti1–N6_Å": 2.3, "bonded": "Ti to 1 N and 4 Ti; N to 1 Ti (×2)"}, "top": {"eV_against_the_top_on_the_structures_mesh": 0.0, "parting_Ti1–N6_Å": 2.9, "bonded": "Ti to 1 N and 4 Ti; N to 1 Ti (×2)"}, "after": {"eV_against_the_top_on_the_structures_mesh": -0.23, "parting_Ti1–N6_Å": 3.22, "bonded": "Ti to 1 N and 4 Ti; N to 1 Ti (×3)"}}, "at_the_top": {"bonds_to_the_slab_Å": {"Ti1–N(s)": [1.9], "Ti1–Ti(s)": [2.85, 2.92, 2.92, 3.02], "N16–Ti(s)": [2.36], "N21–Ti(s)": [2.14]}, "own_bonds_Å": {"C2–N6": 1.47, "N6–C8": 1.47, "Ti1–N16": 2.1, "C12–N16": 1.47, "N16–C17": 1.46, "Ti1–N21": 1.84}, "bader_charge_e": -0.23, "bader_charges_e": {"Ti1": 1.51, "C2": 0.3, "N6": -0.98, "C8": 0.31, "C12": 0.32, "N16": -1.19, "C17": 0.31, "N21": -1.36}, "work_function_eV": {"clean": 3.17, "with_it": 2.63}, "d_band_centre_of_the_bonded_atoms_when_clean_eV": 0.79, "moment_of_the_cell_μB": 0.89, "largest_move_of_a_slab_atom_Å": 0.23, "wavenumbers_cm-1": "109i 58 73 77 92 103 114 139 167 177 180 201 227 234 261 278 294 302 308 368 387 417 494 499 584 719 842 914 950 976 1026 1043 1065 1100 1107 1114 1167 1202 1235 1358 1368 1370 1391 1393 1410 1426 1432 1436 1444 1448 1450 1459 2793 2832 2858 2872 2883 2892 2928 2978 2985 3013 3034 3038 3287 3425", "structure_Å": "Ti1 0.00 0.00 1.88; C2 3.90 0.03 3.15; H3 4.26 0.29 4.16; H4 4.67 0.32 2.42; H5 3.76 -1.06 3.10; N6 2.64 0.72 2.82; H7 1.95 0.44 3.52; C8 2.82 2.18 2.97; H9 3.66 2.50 2.34; H10 3.08 2.46 4.01; H11 1.89 2.69 2.66; C12 -0.91 -2.70 2.93; H13 -0.93 -3.79 2.67; H14 -0.88 -2.63 4.03; H15 -1.85 -2.25 2.57; N16 0.25 -2.04 2.32; C17 1.46 -2.64 2.90; H18 1.53 -2.47 3.99; H19 2.35 -2.24 2.41; H20 1.45 -3.75 2.75; N21 -0.48 1.75 2.17; H22 -0.90 2.51 2.71; Ti(s) -0.48 2.14 0.07; Ti(s) 2.12 0.44 -0.08; Ti(s) -2.22 -0.43 -0.12; Ti(s) 0.36 -2.18 -0.03; N(s) -0.05 -0.01 -0.02"}}, "run_times": ["a search for a fragment's poses with the learned potential PET-MAD (118 atoms): 851 s on 16 vCPUs (AMD EPYC).", "a search for a step's saddles with the learned potential PET-MAD (118 atoms): 1,470 s on 16 vCPUs (Intel Xeon).", "rev-vdW-DF2 search for a saddle and its ends in our DFT code, with the learned potential PET-MAD choosing the steps, 2 runs (118 atoms): 731 to 1,705 s each on 16 vCPUs (AMD EPYC).", "rev-vdW-DF2 relaxation of a slab in our DFT code (96 atoms): 72 s on 16 vCPUs (Intel Xeon).", "rev-vdW-DF2 single point on a slab in our DFT code, with a search for lower electronic states, 2 runs (96 atoms): 53 to 339 s each on 16 vCPUs (AMD EPYC, Intel Xeon).", "r²SCAN+rVV10 single point on a slab in our DFT code, with a search for lower electronic states (96 atoms): 141 s on 16 vCPUs (AMD EPYC).", "optB88-vdW single point on a slab in our DFT code, with a search for lower electronic states (96 atoms): 53 s on 16 vCPUs (AMD EPYC).", "RPBE single point on a slab in our DFT code, with a search for lower electronic states (96 atoms): 125 s on 16 vCPUs (Intel Xeon).", "searches for saddles and their ends with a learned potential, and not DFT (118 atoms): 37 s on one shared H100.", "rev-vdW-DF2 single point on a slab in our DFT code, with a search for lower electronic states (118 atoms): 356 s on 32 vCPUs (Intel Xeon).", "r²SCAN+rVV10 single point on a slab in our DFT code, with a search for lower electronic states (118 atoms): 269 s on 32 vCPUs (AMD EPYC).", "optB88-vdW single point on a slab in our DFT code, with a search for lower electronic states (118 atoms): 167 s on 32 vCPUs (AMD EPYC).", "RPBE single point on a slab in our DFT code, with a search for lower electronic states (118 atoms): 326 s on 32 vCPUs (Intel Xeon).", "rev-vdW-DF2 force constants of an adsorbate by finite differences in our DFT code, 4 runs (118 atoms): 877 to 2,192 s each on 16 vCPUs (AMD EPYC, Intel Xeon)."]}